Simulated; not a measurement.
{"formula": "Sr2ZnAl", "space_group": "R3m", "property": "Bader charges", "method": {"name": "r²SCAN+rVV10, with Bader's analysis of the density", "program": "our DFT code", "known_error": "In our tests on over 100 crystals, our DFT code's and VASP's mean charges of an element differed by 0.01 e in the median, and by about 0.3 e at most, in perchlorates, where our DFT code's match a calculation with all the electrons."}, "notes": ["Sites are numbered by element in the order of the structure's list, and are given only where an element's atoms differ by 0.05 e or more.", "A Bader charge is not an oxidation state: in a salt it's usually smaller, and in an alloy it also counts how the atoms share the space.", "Our own script averages the atoms' charges, and gives any maximum of the density on a bond between two like atoms of a non-metal or metalloid to those atoms."], "caution": "Some of these results are doubtful; see the notes after them.", "structure": {"cell": {"a": 4.49, "c": 24.187}, "sites": [["Sr", "3a", 0, 0, 0], ["Sr", "3a", 0, 0, 0.1783], ["Zn", "3a", 0, 0, 0.4219], ["Al", "3a", 0, 0, 0.7566]], "relaxed_in": "r²SCAN+rVV10", "starting_structure": "a calculated one from the Alexandria database"}, "values": {"mean_charges_e": null}, "ground_state": {"method": "r²SCAN+rVV10", "program": "our DFT code", "energy_above_hull_meV_per_atom": 18, "magnetic_order": "ferromagnetic", "kind_of_order_is_decided_in_this_method": false}, "notes_on_the_results": {"notes": ["A run for this analysis departs from the ground state's: a moment differs by 0.30 μB. So one of the two isn't converged, or they are in different states. For that reason its figures, which follow, don't count as the crystal's values.", "Bader charges, in e, as each element's mean: Sr +0.98, Zn −1.50 and Al −0.46.", "Where an element's atoms differ, their charges by site are: Sr1 +1.02 and Sr2 +0.94.", "The atoms' regions have mean volumes, in Å³, of: Sr 36.1, Zn 34.3 and Al 34.2.", "The remaining notes are on the crystal's structure and ground state.", "The magnetic order is undecided, since no order with opposed spins was tried. DFT often gives a metal weak moments that the real one lacks, so this one's may not be real."]}, "run_times": {"this_property": ["Our DFT code, r²SCAN+rVV10 single point with Bader charges (4 atoms, 1,728 k-points, spin-polarised): 96 s on 16 vCPUs (AMD EPYC)."]}}